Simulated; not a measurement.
{"material": "Zr5Sn4", "space_group": "P6_3/mcm (193)", "method": "Plane-wave PAW DFT in our DFT code, on a perfect, fully ordered crystal, which may really be disordered, or stable only at another pressure or temperature. The main method, r²SCAN, relaxed it at 0 K within its space group, and searched its primitive cell for a lower electronic or magnetic state. Its Fermi surface is in r²SCAN, PBEsol, LAK (the meta-GGA of Lebeda, Aschebrock and Kümmel), HSE06 and r²SCAN with spin–orbit coupling, all from that structure and any moments, with no further search. Spin–orbit coupling is left out unless it's named. The interpolated bands were cut into sheets at a row of energies, for a thermal mean at 295 K, and Chambers's formula was summed over the electrons' semiclassical orbits on them, without magnetic breakdown. Except in any section on phonons, the scattering isn't calculated. Every state is assumed to have either the same mean free path λ or the same relaxation time, whose size then cancels from the weak-field Hall coefficient. In r²SCAN, PBEsol, LAK, HSE06 and r²SCAN with spin–orbit coupling the sheets are the program's coarser ones, since the run with the usual ones failed. The Hall tensors for assumed scattering in r²SCAN, PBEsol, LAK, HSE06 and r²SCAN with spin–orbit coupling, at 295 K, and any bands' parts of them, come instead from further runs, in which our own code summed the weak-field limit of Chambers's formula over the sheets' triangles, with no orbits. Those sheets were cut at the usual accuracy, though in PBEsol without the program's optional refinement.", "definitions": "The Hall tensor R is that of E = (R B) × J, and is negative for electrons. Its mean is a third of its trace. The Hall density is 1/|eR|, from that mean, and counts the carriers only for a single round pocket. ρλ is the resistivity times an equal path, and its mean is that of the mean conductivity. The Hall mobility is the size of the mean R over the mean resistivity, so in an anisotropic metal it mixes directions. It's left out where the anisotropy is extreme, or puts it above the mobility for every choice of axes. The ballistic conductance is per area of the named plane. x lies along a, y in the plane of a and b, and z at right angles to both.", "tests": "Our tests, as shares of a Hall tensor's largest component (or of 0.5e-10 m³/C, if that is more), for assumed scattering: in the main method, finer meshes and sheets moved about 4,000 metals' tensors at 0 K by a median 0.3%, about one in 100 by over 10%, and the worst by 56%. Our own sum over the triangles stands in for the orbits where the usual sheets failed, where ρλ differs over tenfold between directions, or where the tensors at 0 and 295 K lie very far apart. In PBEsol, VASP with BoltzTraP2 repeated 131 cells of up to 8 atoms within a median 2.5% for equal paths and 5% for equal times, though a tenth were over about 20% off, and the worst 73%. The finer settings moved the mean transverse magnetoresistance at 100 T nm by a median 0.3% of itself and up to 20%, where it's over 0.001%. HSE06's k-mesh is twice as coarse as the others', and neither it nor the phonons' meshes were tested.", "lab_check": "Our Hall coefficients missed their lab check, which was fixed beforehand for equal paths. In 15 nonmagnetic compounds at room temperature, two of them silicides and none an aluminide, the main method's differed from the measured ones by a median 59%, with one sign wrong, and 5 of 14 elements' signs were wrong too. For equal times the compounds' differed by 57%, with no sign wrong. With the phonons' own scattering they differed by 39%, with no sign wrong, in the 14 that gave a value. Most of the measurements are of films or were read off figures, and three doubtful ones were left out. Other studies of three of our worst misses, which we looked for only afterwards, differ from those used by up to tenfold and lie nearer to ours, so these figures may overstate our errors up to twofold.", "series": ["The Sn–Zr system: Hall coefficients", "Crystals in P6_3/mcm with 4+6 Zr and 2+6 X in the primitive cell: Hall coefficients"], "doubts": ["Some of these results are doubtful; see the notes after them."], "with_the_phonons'_scattering": "Its phonons weren't calculated, so its stability is unchecked too.", "Hall_coefficient_at_295_K_for_assumed_scattering_1e-10_m3_C": {"r²SCAN": {"equal_mean_free_paths": {"field along a": 1.89, "field along c": 6.49, "mean": 3.42}, "equal_relaxation_times": {"field along a": 0.069, "field along c": 7.49, "mean": 2.54}}, "PBEsol": {"equal_mean_free_paths": {"field along a": 1.93, "field along c": 8.06, "mean": 3.97}, "equal_relaxation_times": {"field along a": -0.076, "field along c": 9.85, "mean": 3.23}}, "LAK": {"equal_mean_free_paths": {"field along a": 2.61, "field along c": 5.68, "mean": 3.63}, "equal_relaxation_times": {"field along a": 1.08, "field along c": 6.64, "mean": 2.94}}, "HSE06": {"equal_mean_free_paths": {"field along a": 1.63, "field along c": 4.42, "mean": 2.56}, "equal_relaxation_times": {"field along a": 0.325, "field along c": 4.96, "mean": 1.87}}, "r²SCAN with spin–orbit coupling": {"equal_mean_free_paths": {"field along a": 2.06, "field along c": 6.98, "mean": 3.7}, "equal_relaxation_times": {"field along a": 0.11, "field along c": 9.21, "mean": 3.14}}}, "its_mean_for_equal_paths": {"sign": "All 5 methods with a value have it positive, though they share that assumption.", "range_across_methods_1e-10_m3_C": 1.41, "as_percent_of_their_mean_size": 41.0}, "from_that_mean": {"r²SCAN": {"sign": "as of holes", "Hall_density_1e22_per_cm3": 1.82, "Hall_density_per_atom": 0.407, "Hall_mobility_for_each_nm_of_path_cm2_V_s": 1.45}, "PBEsol": {"sign": "as of holes", "Hall_density_1e22_per_cm3": 1.57, "Hall_density_per_atom": 0.351, "Hall_mobility_for_each_nm_of_path_cm2_V_s": 1.66}, "LAK": {"sign": "as of holes", "Hall_density_1e22_per_cm3": 1.72, "Hall_density_per_atom": 0.384, "Hall_mobility_for_each_nm_of_path_cm2_V_s": 1.54}, "HSE06": {"sign": "as of holes", "Hall_density_1e22_per_cm3": 2.44, "Hall_density_per_atom": 0.545, "Hall_mobility_for_each_nm_of_path_cm2_V_s": 1.11}, "r²SCAN with spin–orbit coupling": {"sign": "as of holes", "Hall_density_1e22_per_cm3": 1.69, "Hall_density_per_atom": 0.377, "Hall_mobility_for_each_nm_of_path_cm2_V_s": 1.53}}, "by_band_in_r²SCAN_for_equal_paths": {"about": "The bands near the Fermi level, upwards in energy, but for those with next to no part. Two that a screw axis sticks together on a face of the zone count as one.", "bands": [{"percent_of_the_conductivity": 0.1, "part_of_the_mean_Hall_coefficient_1e-10_m3_C": 0.089}, {"percent_of_the_conductivity": 62.3, "part_of_the_mean_Hall_coefficient_1e-10_m3_C": 8.98}, {"percent_of_the_conductivity": 37.6, "part_of_the_mean_Hall_coefficient_1e-10_m3_C": -5.65}]}, "magnetoresistance": {"about": "The rise of the resistivity in a field, in % and to no finer than 0.001, for equal paths. It depends only on the field times the path. A mean is over fields and currents along x, y and z. These values have no lab check.", "transverse_mean": {"r²SCAN": {"100 T nm": 5.2, "1000 T nm": 93.0}, "PBEsol": {"100 T nm": 5.4, "1000 T nm": 93.0}, "LAK": {"100 T nm": 5.1, "1000 T nm": 92.0}, "HSE06": {"100 T nm": 5.0, "1000 T nm": 91.0}, "r²SCAN with spin–orbit coupling": {"100 T nm": 5.1, "1000 T nm": 94.0}}, "longitudinal_mean": {"r²SCAN": {"100 T nm": 2.1, "1000 T nm": 26.0}, "PBEsol": {"100 T nm": 2.3, "1000 T nm": 28.0}, "LAK": {"100 T nm": 2.0, "1000 T nm": 25.0}, "HSE06": {"100 T nm": 2.0, "1000 T nm": 25.0}, "r²SCAN with spin–orbit coupling": {"100 T nm": 1.8, "1000 T nm": 24.0}}, "in_r²SCAN_at_100_T_nm": {"field along x": {"current along x": 2.6, "current along y": 5.0, "current along z": 7.6}, "field along y": {"current along x": 5.0, "current along y": 2.6, "current along z": 7.6}, "field along z": {"current along x": 3.1, "current along y": 3.1, "current along z": 1.2}}}, "Fermi_surface": {"r²SCAN": {"rho_lambda_1e-16_ohm_m2": {"along a": 32.9, "along c": 15.1, "mean": 23.6}, "mean_speed_1e5_m_s": 3.94, "ballistic_conductance_1e15_S_m2": {"(0001)": 0.408, "(10-10)": 0.245, "(11-20)": 0.248, "(10-11)": 0.371}}, "PBEsol": {"rho_lambda_1e-16_ohm_m2": {"along a": 34.7, "along c": 14.7, "mean": 23.9}, "mean_speed_1e5_m_s": 3.66, "ballistic_conductance_1e15_S_m2": {"(0001)": 0.412, "(10-10)": 0.233, "(11-20)": 0.236, "(10-11)": 0.372}}, "LAK": {"rho_lambda_1e-16_ohm_m2": {"along a": 32.5, "along c": 15.2, "mean": 23.6}, "mean_speed_1e5_m_s": 4.03, "ballistic_conductance_1e15_S_m2": {"(0001)": 0.407, "(10-10)": 0.249, "(11-20)": 0.252, "(10-11)": 0.37}}, "HSE06": {"rho_lambda_1e-16_ohm_m2": {"along a": 30.9, "along c": 15.3, "mean": 23.1}, "mean_speed_1e5_m_s": 4.53, "ballistic_conductance_1e15_S_m2": {"(0001)": 0.405, "(10-10)": 0.258, "(11-20)": 0.261, "(10-11)": 0.374}}, "r²SCAN with spin–orbit coupling": {"rho_lambda_1e-16_ohm_m2": {"along a": 33.2, "along c": 15.6, "mean": 24.2}, "mean_speed_1e5_m_s": 3.77, "ballistic_conductance_1e15_S_m2": {"(0001)": 0.395, "(10-10)": 0.242, "(11-20)": 0.245, "(10-11)": 0.361}}}, "at_0_K": {"Hall_coefficient_1e-10_m3_C": {"r²SCAN": {"equal_mean_free_paths": {"field along a": 2.81, "field along c": 9.23, "mean": 4.95}, "equal_relaxation_times": {"field along a": -0.03, "field along c": 7.62, "mean": 2.52}}}, "largest_change_of_a_component_with_finer_meshes_and_sheets_in_r²SCAN": {"equal_mean_free_paths": {"1e-10_m3_C": 0.1, "percent_of_the_largest_component": 1.1}, "equal_relaxation_times": {"1e-10_m3_C": 0.063, "percent_of_the_largest_component": 0.8}}}, "copper_calculated_likewise": {"Hall_coefficient_at_295_K_1e-10_m3_C": {"with_the_phonons'_scattering": {"r²SCAN": -0.399, "PBEsol": -0.389, "RPBE": -0.477}, "equal_mean_free_paths": {"r²SCAN": -0.357, "PBEsol": -0.358, "LAK": -0.35, "HSE06": -0.375}, "equal_relaxation_times": {"r²SCAN": -0.452, "PBEsol": -0.453, "LAK": -0.444, "HSE06": -0.472}}, "transverse_magnetoresistance_at_100_T_nm_percent": {"r²SCAN": 0.027, "PBEsol": 0.027, "LAK": 0.027, "HSE06": 0.028}}, "structure_in_r²SCAN": {"conventional_cell": {"lengths_A": [8.8236, 8.8236, 5.9625], "angles_deg": [90.0, 90.0, 120.0]}, "primitive_vectors_A": [[8.8236, 0.0, 0.0], [-4.4118, 7.6414, 0.0], [0.0, 0.0, 5.9625]], "fractional_sites": [["Zr", 0.3333, 0.6667, 0.0], ["Zr", 0.6667, 0.3333, 0.5], ["Zr", 0.6667, 0.3333, 0.0], ["Zr", 0.3333, 0.6667, 0.5], ["Zr", 0.2795, 0.0, 0.25], ["Zr", 0.0, 0.2795, 0.25], ["Zr", 0.7205, 0.7205, 0.25], ["Zr", 0.7205, 0.0, 0.75], ["Zr", 0.0, 0.7205, 0.75], ["Zr", 0.2795, 0.2795, 0.75], ["Sn", 0.0, 0.0, 0.0], ["Sn", 0.0, 0.0, 0.5], ["Sn", 0.6126, 0.0, 0.25], ["Sn", 0.0, 0.6126, 0.25], ["Sn", 0.3874, 0.3874, 0.25], ["Sn", 0.3874, 0.0, 0.75], ["Sn", 0.0, 0.3874, 0.75], ["Sn", 0.6126, 0.6126, 0.75]]}, "notes_on_the_results": {"doubts": ["In HSE06 the program warned of a possible lower state, with a gap or unpaired spins, though true metals can get that warning too. None was searched for.", "In r²SCAN its bands' parts of the mean Hall coefficient for equal paths nearly cancel, so unequal scattering could change even its sign.", "In r²SCAN its ρλ differs 2.2-fold between directions, so a polycrystal's Hall coefficient can lie far from this mean."]}, "run_times": ["r²SCAN relaxation of the crystal, with a search for lower electronic states, in our DFT code (18 atoms): 532 s on 32 vCPUs (Intel Xeon).", "r²SCAN Fermi sheets at 295 K, with their orbits in a magnetic field, in our DFT code, in which at least one calculation stopped for want of memory: 156 s on 16 vCPUs (AMD EPYC 9755).", "r²SCAN Fermi sheets at 295 K, with their orbits in a magnetic field, in our DFT code (18 atoms): 92 s on 16 vCPUs (AMD EPYC).", "r²SCAN Fermi sheets at 0 K, with their orbits in a magnetic field, in our DFT code, 2 runs (18 atoms): 85 to 203 s each on 16 vCPUs (AMD EPYC 9755, Intel Xeon).", "PBEsol Fermi sheets at 295 K, with their orbits in a magnetic field, in our DFT code, in which at least one calculation stopped for want of memory: 120 s on 16 vCPUs (Intel Xeon).", "PBEsol Fermi sheets at 295 K, with their orbits in a magnetic field, in our DFT code (18 atoms): 123 s on 16 vCPUs (Intel Xeon).", "LAK Fermi sheets at 295 K, with their orbits in a magnetic field, in our DFT code, in which at least one calculation stopped for want of memory: 152 s on 16 vCPUs (Intel Xeon).", "LAK Fermi sheets at 295 K, with their orbits in a magnetic field, in our DFT code (18 atoms): 225 s on 16 vCPUs (Intel Xeon).", "HSE06 Fermi sheets at 295 K, with their orbits in a magnetic field, in our DFT code, in which at least one calculation stopped for want of memory: 228 s on 16 vCPUs (Intel Xeon).", "HSE06 Fermi sheets at 295 K, with their orbits in a magnetic field, in our DFT code (18 atoms): 218 s on 16 vCPUs (Intel Xeon).", "r²SCAN with spin–orbit coupling Fermi sheets at 295 K, with their orbits in a magnetic field, in our DFT code, in which at least one calculation stopped for want of memory: 462 s on 16 vCPUs (Intel Xeon).", "r²SCAN with spin–orbit coupling Fermi sheets at 295 K, with their orbits in a magnetic field, in our DFT code (18 atoms): 307 s on 16 vCPUs (Intel Xeon).", "r²SCAN Fermi sheets at 295 K, for the sum over their triangles, in our DFT code (18 atoms): 736 s on 16 vCPUs (Intel Xeon).", "PBEsol Fermi sheets at 295 K, for the sum over their triangles, in our DFT code (18 atoms): 106 s on 16 vCPUs (AMD EPYC).", "LAK Fermi sheets at 295 K, for the sum over their triangles, in our DFT code, 2 runs (18 atoms): 178 to 340 s each on 16 vCPUs (AMD EPYC).", "HSE06 Fermi sheets at 295 K, for the sum over their triangles, in our DFT code, 2 runs (18 atoms): 523 to 705 s each on 16 vCPUs (AMD EPYC, Intel Xeon).", "r²SCAN with spin–orbit coupling Fermi sheets at 295 K, for the sum over their triangles, in our DFT code, in which at least one calculation stopped for want of memory, 2 runs: 161 to 348 s each on 16 vCPUs (AMD EPYC, Intel Xeon).", "r²SCAN with spin–orbit coupling Fermi sheets at 295 K, for the sum over their triangles, in our DFT code, 2 runs (18 atoms): 218 to 1,890 s each on 32 vCPUs (AMD EPYC, Intel Xeon)."]}